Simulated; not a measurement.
{"formula": "Nb2Rh3Pt", "space_group": "Cmmm", "property": "electric field gradients and quadrupole couplings", "method": {"name": "r²SCAN", "program": "dft", "known_error": "These runs use's own PAW data, which differ from the ground state's."}, "notes": ["The gradients are for atoms at rest. Vzz is the tensor's principal value of largest size. A coupling is the size of eQVzz/h, for the isotope's tabulated quadrupole moment Q (Stone, IAEA, INDC(NDS)-0833, 2021). A site's number counts its element's sites in the structure's order.", "Spin–orbit coupling is left out, which can move the gradients at and beside Pt. In our tests it moved some heavy elements' by next to nothing, and Bi's in Bi₂Se₃ by over half.", "We haven't compared a gradient at Pt with measurement, so the known error doesn't cover it."], "caution": "Some of these results are doubtful; see the notes after them.", "structure": {"cell": {"a": 3.946, "b": 12.05, "c": 3.823}, "sites": [["Nb", "4i", 0, 0.3413, 0], ["Rh", "2c", 0.5, 0, 0.5], ["Rh", "4j", 0, 0.1673, 0.5], ["Pt", "2a", 0, 0, 0]], "relaxed_in": "r²SCAN", "starting_structure": "a calculated one from the Alexandria database"}, "values": {"sites": {"Nb": {"Vzz_1e21_V_per_m2": -1.86, "asymmetry": 0.28, "isotope": "93Nb", "quadrupole_coupling_size_MHz": 14.4, "highest_NQR_line_MHz": 2.38}, "Rh1": {"Vzz_1e21_V_per_m2": -3.32, "asymmetry": 0.71}, "Rh2": {"Vzz_1e21_V_per_m2": -3.55, "asymmetry": 0.99}, "Pt": {"Vzz_1e21_V_per_m2": 5.55, "asymmetry": 0.22, "Vzz_axis": "along b"}}}, "ground_state": {"method": "r²SCAN", "program": "dft", "energy_above_hull_meV_per_atom": 50, "magnetic_order": "none"}, "notes_on_the_results": {"notes": ["By Löwdin's projections in the DFT code, Pt's d orbitals hold 8.84 electrons, and dxy + dx²−y² − (dxz + dyz)/2 − dz² is +0.01, with z along the axis of Vzz. These counts move charge from anions to cations, so they compare only between sites with like neighbours, and to about 0.03 electron. A positive imbalance makes Vzz more positive, but uneven p orbitals, which aren't counted, often outweigh it.", "The gradient at Pt is what is left of large parts that cancel.", "At Nb, Rh1 and Rh2, a coarser mesh of k-points may change the gradient by up to a quarter, or by 0.04 × 10²¹ V/m² where it is small.", "Where the asymmetry is near 1, Vzz's sign and axis say little."]}, "run_times": {"this_property": ["r²SCAN single point with electric field gradients (6 atoms, 4,500 k-points): 2.9 min on 4 vCPUs (Intel Xeon).", "r²SCAN single point with electric field gradients on a coarser k-mesh as a check (6 atoms, 2,080 k-points): 33 s on 4 vCPUs (Intel Xeon).", "r²SCAN single point (6 atoms, 972 k-points): 28 s on 4 vCPUs (AMD EPYC).", "Together these used 16 vCPU-minutes."]}}